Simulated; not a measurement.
{"formula": "BaSrSi", "space_group": "Pnma", "property": "phonon spectrum", "method": {"name": "harmonic phonons by finite displacements in r²SCAN", "program": "The DFT code for the forces and phonopy 4.13 for the interpolation, with our own scripts for the force constants and sums", "known_error": "In our tests of r²SCAN on insulators without moments, the highest optical frequency at Γ, without any longitudinal shift, was typically 1.3% from the measured one (91 crystals) and the entropy at 298 K 1.2% (62), with nine in ten within about 6 and 4%, but one soft polar mode was 30% too low."}, "notes": ["The force constants are from frozen waves at 8 distinct wavevectors, on a superlattice that is at least 10 Å across.", "The sums over the modes are given whether or not the crystal survives to each temperature, and leave out anharmonicity and thermal expansion.", "An instability between the calculated wavevectors could be missed, as could a weak one to a uniform strain.", "The Debye temperature is that of a Debye spectrum with the same mean frequency, and can lie far from the usual one, which rests on the sound waves.", "The dispersion's lines are in the reciprocal axes of the conventional cell, and run from Γ up to the wave that doubles the primitive cell. A point with * is interpolated, which is least sure for the lowest branches, and can make a real mode imaginary. Without the LO–TO splitting, its longitudinal modes may be too low at ζ = 0, and any interpolated point is less sure.", "Wavevectors q are in the reciprocal axes of the conventional cell."], "caution": "Some of these results are doubtful; see the notes after them.", "structure": {"cell": {"a": 8.598, "b": 5.25, "c": 9.614}, "sites": [["Ba", "4c", 0.0259, 0.25, 0.1754], ["Sr", "4c", 0.1447, 0.25, 0.579], ["Si", "4c", 0.2671, 0.25, 0.8971]], "relaxed_in": "r²SCAN", "starting_structure": "a calculated one from the Alexandria database"}, "values": {"has_imaginary_modes": false, "highest_frequency_cm-1": 236, "optical_frequencies_at_gamma_cm-1": [45, 47, 51, 54, 56, 60, 62, 65, 74, 81, 82, 82, 85, 98, 100, 103, 110, 112, 116, 118, 122, 163, 164, 166, 168, 170, 171, 173, 189, 198, 198, 221, 222], "frequencies_at_zone_boundary_cm-1": {"q = (0, 0, 1/2)": [32, 32, 34, 34, 49, 49, 59, 59, 63, 63, 64, 64, 77, 77, 89, 89, 103, 103, 106, 106, 108, 108, 118, 118, 164, 164, 166, 166, 173, 173, 189, 189, 208, 208, 231, 231], "q = (1/2, 0, 0)": [32, 32, 40, 40, 48, 48, 54, 54, 61, 61, 67, 67, 77, 77, 87, 87, 89, 89, 106, 106, 107, 107, 126, 126, 164, 164, 168, 168, 171, 171, 189, 189, 213, 213, 224, 224], "q = (0, 1/2, 1/2)": [38, 38, 41, 41, 49, 49, 59, 59, 69, 69, 70, 70, 82, 82, 93, 93, 106, 106, 110, 110, 122, 122, 124, 124, 167, 167, 172, 172, 186, 186, 186, 186, 199, 199, 214, 214], "q = (0, 1/2, 0)": [39, 39, 45, 45, 51, 51, 57, 57, 61, 61, 63, 63, 92, 92, 94, 94, 108, 108, 111, 111, 115, 115, 129, 129, 170, 170, 172, 172, 178, 178, 197, 197, 203, 203, 207, 207], "q = (1/2, 1/2, 1/2)": [40, 40, 40, 40, 56, 56, 56, 56, 65, 65, 65, 65, 87, 87, 87, 87, 101, 101, 101, 101, 127, 127, 127, 127, 165, 165, 165, 165, 186, 186, 186, 186, 209, 209, 209, 209], "q = (1/2, 0, 1/2)": [42, 42, 43, 43, 43, 43, 50, 50, 63, 63, 69, 69, 81, 81, 85, 85, 98, 98, 105, 105, 108, 108, 114, 114, 166, 166, 168, 168, 171, 171, 182, 182, 216, 216, 227, 227], "q = (1/2, 1/2, 0)": [42, 42, 42, 42, 56, 56, 56, 56, 62, 62, 62, 62, 85, 85, 85, 85, 106, 106, 106, 106, 126, 126, 126, 126, 165, 165, 165, 165, 192, 192, 192, 192, 205, 205, 205, 205]}, "dispersion_cm-1": {"(ζ, 0, 0)": {"ζ = 0": [0, 0, 0, 45, 47, 51, 54, 56, 60, 62, 65, 75, 81, 82, 82, 85, 98, 100, 103, 110, 112, 116, 118, 122, 163, 164, 166, 168, 170, 171, 173, 189, 198, 198, 221, 222], "ζ = 1/4*": [19, 22, 29, 43, 47, 51, 52, 54, 59, 62, 62, 75, 79, 82, 84, 88, 95, 95, 101, 106, 110, 111, 123, 125, 165, 165, 166, 169, 170, 173, 185, 186, 196, 210, 222, 225], "ζ = 1/2": [32, 32, 40, 40, 48, 48, 54, 54, 61, 61, 67, 67, 77, 77, 87, 87, 89, 89, 106, 106, 107, 107, 126, 126, 164, 164, 168, 168, 171, 171, 189, 189, 213, 213, 224, 224]}, "(0, ζ, 0)": {"ζ = 0": [0, 0, 0, 45, 47, 51, 54, 56, 60, 62, 65, 75, 81, 82, 82, 85, 98, 100, 103, 110, 112, 116, 118, 122, 163, 164, 166, 168, 170, 171, 173, 189, 198, 198, 221, 222], "ζ = 1/4*": [30, 34, 40, 45, 45, 47, 49, 53, 57, 64, 72, 72, 81, 84, 87, 96, 102, 106, 108, 114, 115, 121, 122, 123, 166, 168, 168, 174, 175, 185, 185, 189, 194, 195, 213, 214], "ζ = 1/2": [39, 39, 45, 45, 51, 51, 57, 57, 61, 61, 63, 63, 92, 92, 94, 94, 108, 108, 111, 111, 115, 115, 129, 129, 170, 170, 172, 172, 178, 178, 197, 197, 203, 203, 207, 207]}, "(0, 0, ζ)": {"ζ = 0": [0, 0, 0, 45, 47, 51, 54, 56, 60, 62, 65, 75, 81, 82, 82, 85, 98, 100, 103, 110, 112, 116, 118, 122, 163, 164, 166, 168, 170, 171, 173, 189, 198, 198, 221, 222], "ζ = 1/4*": [17, 18, 30, 42, 46, 48, 57, 59, 61, 62, 64, 74, 75, 79, 87, 88, 101, 102, 104, 108, 110, 111, 115, 123, 163, 165, 165, 167, 172, 173, 178, 195, 202, 205, 214, 235], "ζ = 1/2": [32, 32, 34, 34, 49, 49, 59, 59, 63, 63, 64, 64, 77, 77, 89, 89, 103, 103, 106, 106, 108, 108, 118, 118, 164, 164, 166, 166, 173, 173, 189, 189, 208, 208, 231, 231]}}, "density_of_states": {"bin_width_cm-1": 20, "percent_of_modes": [0, 6, 17, 11, 12, 14, 6, 0, 14, 9, 8, 2]}, "mean_frequency_cm-1": 114, "mean_frequency_by_element_cm-1": {"Ba": 64, "Sr": 101, "Si": 176}, "debye_temperature_of_the_mean_frequency_K": 219, "widest_gap_cm-1": 30, "branch_groups": [{"branches": 24, "range_cm-1": [0, 129], "kinetic_energy_percent": {"Ba": 49, "Sr": 45}}, {"branches": 12, "range_cm-1": [159, 236], "kinetic_energy_percent": {"Si": 89, "Sr": 10}}], "zero_point_energy_meV_per_atom": 21.2, "vibrational_free_energy_meV_per_atom": {"50 K": 20, "100 K": 12, "200 K": -16, "298 K": -56, "600 K": -224, "1000 K": -506}, "vibrational_entropy_J_per_K_mol_atoms": {"50 K": 8.2, "100 K": 19.4, "200 K": 34.5, "298 K": 44.0, "600 K": 61.1, "1000 K": 73.8}, "isochoric_heat_capacity_J_per_K_mol_atoms": {"50 K": 12.3, "100 K": 19.6, "200 K": 23.3, "298 K": 24.2, "600 K": 24.7, "1000 K": 24.9}, "isochoric_specific_heat_at_298_K_J_per_g_K": 0.287, "mean_on_site_force_constant_N_per_m": {"Ba": 40, "Sr": 60, "Si": 54}, "rms_displacement_along_one_axis_at_298_K_Å": {"Ba": 0.142, "Sr": 0.123, "Si": 0.123}, "rms_displacement_along_one_axis_at_0_K_Å": {"Ba": 0.047, "Sr": 0.048, "Si": 0.062}, "rms_displacement_by_axis_at_298_K_Å": {"Ba": {"a": 0.136, "b": 0.152, "c": 0.138}, "Sr": {"a": 0.131, "b": 0.116, "c": 0.123}, "Si": {"a": 0.125, "b": 0.123, "c": 0.121}}}, "ground_state": {"method": "r²SCAN", "program": "dft", "energy_above_hull_meV_per_atom": 0, "magnetic_order": "none"}, "notes_on_the_results": {"notes": ["With so small a gap the electrons are smeared by 0.15 eV, as a metal's are, which can put some of them across it.", "The band gap in r²SCAN is too small for Born charges, so the LO–TO splitting is left out near Γ, and the top of each band of modes may be too low. So may the highest frequency, and any gap between the bands may be too wide or not be real.", "The zone's boundary is listed only where a wave doubles the cell. The softest mode there has 74% of its kinetic energy on Ba and 21% on Sr, and moves the atoms mostly along b. Ba moves furthest.", "The remaining notes are on the crystal's structure and ground state.", "Learned potentials relaxed some other structures of this formula and put them higher, and DFT didn't calculate them, so one may still be lower.", "In r²SCAN, a gap as narrow as this crystal's is often half the real one, or less."]}, "run_times": {"this_property": ["r²SCAN single point, 51 runs: from 15 s (12 atoms, 192 k-points) to 70 s (24 atoms, 96 k-points) on 16 vCPUs (AMD EPYC), summing to 41 min.", "phonopy, phonon spectrum and thermal properties from given force constants (12 atoms): 2 s on 4 vCPUs (AMD EPYC).", "phonopy, phonon density of states from given force constants (12 atoms): 2 s on 4 vCPUs (AMD EPYC).", "phonopy, phonon dispersion from given force constants (12 atoms): 2 s on 4 vCPUs (AMD EPYC).", "Together these used 11 vCPU-hours."]}}